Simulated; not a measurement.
{"material": "TiC on Si(110)", "family": "metallic compounds on silicon and germanium", "design": {"semiconductor": "Si", "face": "(110)", "contact": "TiC"}, "name": "TiC on Si(110)", "semiconductor": "Si", "semiconductor_face": "(110)", "contact": "TiC", "contact_structure": "rock salt", "contact_space_group": "Fm-3m", "spin": "none, so any magnetic order is left out", "terminating_element": null, "segregated_element": null, "method": "Periodic cells of alternating semiconductor and contact, each with two interfaces and its own orientation of the contact, which takes the strain. The learned potential PET-MAD chose each cell's endings and arrangement. Our DFT code then relaxed all but the semiconductor's middle in r²SCAN (PAW, 480 eV). A barrier joins r²SCAN's Fermi level to the bulk's HSE06 band edges through the electrostatic potential in that middle, with spin–orbit coupling in the valence edge. It and the interface energy are means of the cell's two interfaces. The interface energy is against the bulk semiconductor and the strained contact, whose strain energy is the learned potential's, at the chemical potentials given, which are in the middle of any range that is left free, and against the pure element for any added atoms. That with no reservoir has each cell at the potentials that favour it least, of those that the two crystals allow. A relaxation has settled once its forces are under 0.12 eV/Å and the next step promises under 0.03 eV, or once they are under 0.35 eV/Å and two steps have gained under 0.03 eV.", "check_against_measurements": {"summary": "This method failed its comparison with measurements on such contacts. Against published barriers of 12 compound contacts on Si and Ge, half of them sputtered nitrides and most with one reading, it was 0.30 eV off (root mean square). The difference between two contacts was 0.36 eV off, which is worse than the 0.26 eV of predicting none, and had the right sign in only 7 of 18 pairs that differ by 0.2 eV or more. Three of the nitrides, including the worst miss, had an amorphous layer at the interface, which the calculation lacks, but it fails without them too. SiGe and interface energies are unchecked. So these values are this method's, and aren't known to be a real contact's.", "properties": {}}, "notes": ["with one cell, the barrier is that of the arrangement found, and another search could give a different one", "every interface is clean and at 0 K; the search lets the outer 3 to 4 Å of each crystal mix, which for a reactive metal can take up most or all of the contact, as that may be only 11 Å thick", "the search is short and can miss the lowest arrangement, and the barriers have no image lowering or band bending", "the k-mesh is shifted to leave out the zone's centre, so states at a band's very edge aren't sampled; a negative barrier means that the Fermi level lies in the band, and its size is rough", "VASP supplied the band edges' small steps from the k-mesh to the true extrema, and the spin–orbit shift"], "electron_barrier_eV": 0.41, "hole_barrier_eV": 0.71, "hse06_band_gap_eV": 1.12, "interface_energy_J_per_m2": 0.59, "interface_energy_with_no_reservoir_J_per_m2": 1.69, "values_are": "means over the cells", "cells_without_a_result": 0, "barrier_standard_error_eV": 0.14, "barrier_standard_error_is": "from the 0.14 eV by which such a contact's cells usually scatter", "chemical_potentials_against_the_elements_eV": {"Si": 0.0, "Ti": -1.04, "C": -1.04}, "cells": [{"contact_face": "(111)", "contact_strains_percent": [2.6, 0.6], "area_angstrom2": 83.7, "formula": "C50Si106Ti61", "electron_barrier_eV": 0.41, "hole_barrier_eV": 0.71, "interface_energy_J_per_m2": 0.59, "rough_electron_barriers_at_the_semiconductors_upper_and_lower_faces_from_the_field_in_its_middle_eV": [0.48, 0.34], "k_mesh": [6, 2, 1], "largest_force_eV_per_angstrom": 0.07, "relaxation_settled": true, "thickest_mixed_layer_angstrom": 0.7, "contact_atoms": 111, "contact_atoms_over_3.6_angstrom_from_the_semiconductors": 77, "structure_from_the_learned_potential": {"lattice_angstrom": [[0.0, 5.44, 0.0], [-15.386, 0.0, 0.0], [7.046, 2.695, 39.693]], "species": ["Ti", "Ti", "Ti", "Ti", "Ti", "Ti", "Ti", "Ti", "Ti", "Ti", "C", "C", "C", "C", "C", "C", "C", "C", "C", "C", "Ti", "Ti", "Ti", "Ti", "Ti", "Ti", "Ti", "Ti", "Ti", "Ti", "Si", "Si", "Si", "Si", "Si", "Si", "Si", "Si", "Si", "Ti", "Si", "Si", "Si", "Si", "Si", "Si", "Si", "Si", "Si", "Si", "Si", "Si", "Si", "Si", "Si", "Si", "Si", "Si", "Si", "Si", "Si", "Si", "Si", "Si", "Si", "Si", "Si", "Si", "Si", "Si", "Si", "Si", "Si", "Si", "Si", "Si", "Si", "Si", "Si", "Si", "Si", "Si", "Si", "Si", "Si", "Si", "Si", "Si", "Si", "Si", "Si", "Si", "Si", "Si", "Si", "Si", "Si", "Si", "Si", "Si", "Si", "Si", "Si", "Si", "Si", "Si", "Si", "Si", "Si", "Si", "Si", "Si", "Si", "Si", "Si", "Si", "Si", "Si", "Si", "Si", "Si", "Si", "Si", "Si", "Si", "Si", "Si", "Si", "Si", "Si", "Si", "Si", "Si", "Si", "Si", "Si", "Si", "Ti", "Ti", "Ti", "Ti", "Ti", "Ti", "Ti", "Ti", "Ti", "Ti", "C", "C", "C", "C", "C", "C", "C", "C", "C", "C", "Ti", "Ti", "Ti", "Ti", "Ti", "Ti", "Ti", "Ti", "Ti", "Ti", "C", "C", "C", "C", "C", "C", "C", "C", "C", "C", "Ti", "Ti", "Ti", "Ti", "Ti", "Ti", "Ti", "Ti", "Ti", "Ti", "C", "C", "C", "C", "C", "C", "C", "C", "C", "C", "Ti", "Ti", "Ti", "Ti", "Ti", "Ti", "Ti", "Ti", "Ti", "Ti", "C", "C", "C", "C", "C", "C", "C", "C", "C", "C"], "cartesian_positions_angstrom": [[-5.892, 4.878, -16.239], [-8.967, 4.872, -16.227], [-7.428, 2.125, -16.237], [-2.812, 4.85, -16.172], [-4.353, 2.114, -16.197], [-10.511, 2.139, -16.177], [-12.042, 4.857, -16.131], [-1.268, 2.12, -16.115], [-15.118, 4.847, -16.094], [-13.578, 2.124, -16.096], [-8.949, 3.055, -14.926], [-5.896, 3.0, -14.934], [-7.414, 0.342, -14.931], [-2.838, 3.009, -14.846], [-4.39, 0.323, -14.848], [-10.502, 0.322, -14.815], [-12.006, 3.023, -14.761], [-1.268, 0.314, -14.752], [-15.127, 3.01, -14.731], [-13.574, 0.328, -14.701], [-7.386, 3.944, -13.93], [-4.421, 3.925, -13.875], [-10.405, 3.961, -13.797], [-8.934, 1.273, -13.82], [-1.356, 3.946, -13.725], [-2.867, 1.194, -13.737], [-13.557, 3.943, -13.693], [-5.938, 1.255, -13.744], [-11.983, 1.222, -13.67], [-15.135, 1.227, -13.648], [-7.91, 5.31, -11.926], [-4.254, 2.243, -11.813], [-7.69, 2.44, -11.838], [-3.225, 4.53, -11.712], [-10.189, 2.335, -11.686], [-15.218, 4.19, -11.603], [-1.712, 2.458, -11.601], [-11.757, 4.237, -11.604], [-13.461, 2.476, -11.553], [-5.85, 4.024, -11.12], [-5.749, 1.573, -9.835], [-3.808, 0.082, -9.628], [-15.343, 5.372, -9.567], [-9.767, 1.37, -9.58], [-7.699, 0.185, -9.612], [-11.605, 5.368, -9.542], [-1.815, 1.356, -9.549], [-13.472, 1.333, -9.522], [-5.734, 2.748, -7.775], [-7.683, 4.092, -7.777], [-3.819, 4.107, -7.724], [-9.632, 2.749, -7.692], [-1.905, 2.738, -7.661], [-13.468, 2.699, -7.621], [-15.366, 4.057, -7.638], [-11.565, 4.052, -7.628], [-13.462, 1.335, -5.73], [-9.594, 1.363, -5.778], [-5.767, 1.381, -5.81], [-1.931, 1.357, -5.757], [-11.529, 0.012, -5.749], [-7.676, -0.008, -5.805], [-3.854, 0.005, -5.778], [-0.006, 0.005, -5.749], [-11.539, 4.08, -3.846], [-7.693, 4.08, -3.846], [-3.846, 4.08, -3.846], [0.0, 4.08, -3.846], [-9.616, 2.72, -3.846], [-5.77, 2.72, -3.846], [-1.923, 2.72, -3.846], [-13.462, 2.72, -3.846], [-9.616, 1.36, -1.923], [-5.77, 1.36, -1.923], [-1.923, 1.36, -1.923], [-13.462, 1.36, -1.923], [-7.693, 0.0, -1.923], [-3.846, 0.0, -1.923], [0.0, 0.0, -1.923], [-11.539, 0.0, -1.923], [-7.693, 4.08, 0.0], [-3.846, 4.08, 0.0], [0.0, 4.08, 0.0], [-11.539, 4.08, 0.0], [-5.77, 2.72, 0.0], [-1.923, 2.72, 0.0], [-13.462, 2.72, 0.0], [-9.616, 2.72, 0.0], [-5.77, 1.36, 1.923], [-1.923, 1.36, 1.923], [-13.462, 1.36, 1.923], [-9.616, 1.36, 1.923], [-3.846, 0.0, 1.923], [0.0, 0.0, 1.923], [-11.539, 0.0, 1.923], [-7.693, 0.0, 1.923], [-3.846, 4.08, 3.846], [0.0, 4.08, 3.846], [-11.539, 4.08, 3.846], [-7.693, 4.08, 3.846], [-1.923, 2.72, 3.846], [-13.462, 2.72, 3.846], [-9.616, 2.72, 3.846], [-5.77, 2.72, 3.846], [-1.928, 1.356, 5.749], [-13.452, 1.351, 5.766], [-9.62, 1.368, 5.815], [-5.79, 1.353, 5.768], [0.002, 0.017, 5.743], [-11.53, -0.017, 5.788], [-7.712, -0.018, 5.791], [-3.86, 0.017, 5.744], [-1.932, 2.764, 7.625], [-15.394, 4.087, 7.638], [-3.854, 4.088, 7.64], [-7.688, 4.052, 7.722], [-11.562, 4.046, 7.714], [-5.762, 2.716, 7.691], [-13.489, 2.713, 7.688], [-9.624, 2.69, 7.806], [-3.804, 0.05, 9.514], [-0.066, 0.05, 9.512], [-1.933, 1.446, 9.542], [-7.624, 5.41, 9.659], [-5.711, 1.393, 9.638], [-11.633, 5.402, 9.644], [-13.54, 1.389, 9.634], [-9.634, 1.272, 9.751], [-3.632, 4.382, 11.541], [-0.219, 4.381, 11.539], [-1.929, 2.644, 11.575], [-5.368, 2.676, 11.605], [-13.873, 2.674, 11.6], [-7.349, 4.236, 11.67], [-11.89, 4.235, 11.66], [-8.405, 2.077, 11.779], [-10.807, 2.084, 11.774], [-1.924, 0.265, 13.603], [-5.028, 0.278, 13.675], [-14.203, 0.281, 13.665], [-3.52, 2.99, 13.682], [-0.328, 2.99, 13.678], [-8.09, 0.317, 13.801], [-11.134, 0.318, 13.794], [-9.609, 3.061, 13.807], [-6.63, 2.992, 13.81], [-12.597, 2.993, 13.8], [-3.475, 1.16, 14.686], [-0.37, 1.161, 14.681], [-1.924, 3.916, 14.696], [-5.03, 3.93, 14.763], [-14.198, 3.931, 14.753], [-6.544, 1.172, 14.801], [-12.682, 1.174, 14.789], [-9.611, 1.224, 14.863], [-8.089, 3.941, 14.9], [-11.135, 3.942, 14.891], [-1.925, 2.094, 16.065], [-3.461, 4.818, 16.078], [-0.386, 4.819, 16.07], [-5.004, 2.091, 16.124], [-14.226, 2.092, 16.111], [-6.533, 4.826, 16.161], [-12.694, 4.827, 16.147], [-9.612, 4.835, 16.195], [-8.085, 2.104, 16.205], [-11.14, 2.106, 16.196], [-11.155, 0.295, 17.37], [-9.609, 3.01, 17.384], [-14.242, 0.293, 17.305], [-12.7, 3.007, 17.336], [-1.925, 0.291, 17.272], [-0.392, 3.006, 17.276], [-4.987, 0.291, 17.322], [-3.457, 3.004, 17.286], [-8.064, 0.293, 17.381], [-6.524, 3.004, 17.354], [-14.239, 3.917, 18.564], [-12.696, 1.198, 18.594], [-1.927, 3.916, 18.543], [-0.392, 1.196, 18.547], [-4.991, 3.915, 18.589], [-3.459, 1.196, 18.563], [-8.063, 3.919, 18.634], [-6.526, 1.197, 18.62], [-11.152, 3.92, 18.618], [-9.606, 1.197, 18.639], [-12.691, 4.823, 19.824], [-11.146, 2.101, 19.849], [-0.393, 4.826, 19.789], [-14.236, 2.106, 19.8], [-3.464, 4.824, 19.81], [-1.93, 2.106, 19.792], [-6.528, 4.819, 19.86], [-4.996, 2.102, 19.837], [-9.603, 4.819, 19.868], [-8.064, 2.099, 19.872], [-0.392, 3.013, 21.014], [-14.231, 0.297, 21.033], [-3.47, 3.015, 21.052], [-1.93, 0.296, 21.03], [-6.533, 3.01, 21.108], [-5.002, 0.294, 21.084], [-9.599, 3.01, 21.104], [-8.065, 0.291, 21.118], [-12.684, 3.01, 21.049], [-11.142, 0.29, 21.083], [-14.228, 3.918, 22.276], [-12.683, 1.198, 22.308], [-1.935, 3.923, 22.287], [-0.388, 1.207, 22.272], [-5.006, 3.913, 22.358], [-3.474, 1.203, 22.32], [-8.063, 3.906, 22.387], [-6.534, 1.19, 22.386], [-11.138, 3.907, 22.34], [-9.6, 1.192, 22.373]]}, "structure_relaxed_in_r2scan": {"lattice_angstrom": [[0.0, 5.44, 0.0], [-15.386, 0.0, 0.0], [7.07, 2.73, 39.643]], "species": ["Ti", "Ti", "Ti", "Ti", "Ti", "Ti", "Ti", "Ti", "Ti", "Ti", "C", "C", "C", "C", "C", "C", "C", "C", "C", "C", "Ti", "Ti", "Ti", "Ti", "Ti", "Ti", "Ti", "Ti", "Ti", "Ti", "Si", "Si", "Si", "Si", "Si", "Si", "Si", "Si", "Si", "Ti", "Si", "Si", "Si", "Si", "Si", "Si", "Si", "Si", "Si", "Si", "Si", "Si", "Si", "Si", "Si", "Si", "Si", "Si", "Si", "Si", "Si", "Si", "Si", "Si", "Si", "Si", "Si", "Si", "Si", "Si", "Si", "Si", "Si", "Si", "Si", "Si", "Si", "Si", "Si", "Si", "Si", "Si", "Si", "Si", "Si", "Si", "Si", "Si", "Si", "Si", "Si", "Si", "Si", "Si", "Si", "Si", "Si", "Si", "Si", "Si", "Si", "Si", "Si", "Si", "Si", "Si", "Si", "Si", "Si", "Si", "Si", "Si", "Si", "Si", "Si", "Si", "Si", "Si", "Si", "Si", "Si", "Si", "Si", "Si", "Si", "Si", "Si", "Si", "Si", "Si", "Si", "Si", "Si", "Si", "Si", "Si", "Si", "Ti", "Ti", "Ti", "Ti", "Ti", "Ti", "Ti", "Ti", "Ti", "Ti", "C", "C", "C", "C", "C", "C", "C", "C", "C", "C", "Ti", "Ti", "Ti", "Ti", "Ti", "Ti", "Ti", "Ti", "Ti", "Ti", "C", "C", "C", "C", "C", "C", "C", "C", "C", "C", "Ti", "Ti", "Ti", "Ti", "Ti", "Ti", "Ti", "Ti", "Ti", "Ti", "C", "C", "C", "C", "C", "C", "C", "C", "C", "C", "Ti", "Ti", "Ti", "Ti", "Ti", "Ti", "Ti", "Ti", "Ti", "Ti", "C", "C", "C", "C", "C", "C", "C", "C", "C", "C"], "cartesian_positions_angstrom": [[-5.92, 4.843, -16.24], [-8.978, 4.837, -16.242], [-7.451, 2.09, -16.247], [-2.842, 4.817, -16.183], [-4.375, 2.088, -16.212], [-10.536, 2.122, -16.197], [-12.066, 4.834, -16.161], [-1.298, 2.11, -16.126], [-15.147, 4.834, -16.119], [-13.608, 2.111, -16.108], [-8.979, 3.029, -14.937], [-5.925, 2.97, -14.931], [-7.44, 0.306, -14.927], [-2.861, 3.0, -14.859], [-4.41, 0.287, -14.856], [-10.521, 0.3, -14.817], [-12.033, 3.013, -14.781], [-1.298, 0.294, -14.757], [-15.151, 2.996, -14.732], [-13.605, 0.311, -14.725], [-7.416, 3.896, -13.908], [-4.452, 3.887, -13.87], [-10.439, 3.942, -13.815], [-8.961, 1.244, -13.831], [-1.38, 3.94, -13.709], [-2.89, 1.173, -13.746], [-13.582, 3.947, -13.7], [-5.952, 1.207, -13.747], [-12.019, 1.199, -13.679], [-15.161, 1.2, -13.642], [-7.939, 5.306, -11.935], [-4.251, 2.196, -11.841], [-7.689, 2.358, -11.878], [-3.279, 4.597, -11.764], [-10.253, 2.296, -11.747], [-15.217, 4.28, -11.662], [-1.756, 2.419, -11.646], [-11.771, 4.313, -11.655], [-13.425, 2.451, -11.601], [-5.881, 4.031, -11.201], [-5.729, 1.587, -9.834], [-3.776, 0.083, -9.62], [-15.325, 5.376, -9.576], [-9.743, 1.393, -9.614], [-7.673, 0.192, -9.602], [-11.603, 5.386, -9.566], [-1.795, 1.374, -9.556], [-13.469, 1.364, -9.531], [-5.73, 2.741, -7.755], [-7.677, 4.098, -7.771], [-3.813, 4.104, -7.719], [-9.63, 2.753, -7.706], [-1.887, 2.74, -7.66], [-13.46, 2.704, -7.618], [-15.352, 4.068, -7.638], [-11.562, 4.067, -7.643], [-13.454, 1.338, -5.73], [-9.59, 1.368, -5.786], [-5.763, 1.373, -5.801], [-1.921, 1.36, -5.757], [-11.521, 0.013, -5.754], [-7.676, -0.013, -5.8], [-3.843, 0.004, -5.778], [0.004, 0.009, -5.748], [-11.539, 4.08, -3.846], [-7.693, 4.08, -3.846], [-3.846, 4.08, -3.846], [0.0, 4.08, -3.846], [-9.616, 2.72, -3.846], [-5.77, 2.72, -3.846], [-1.923, 2.72, -3.846], [-13.462, 2.72, -3.846], [-9.616, 1.36, -1.923], [-5.77, 1.36, -1.923], [-1.923, 1.36, -1.923], [-13.462, 1.36, -1.923], [-7.693, 0.0, -1.923], [-3.846, 0.0, -1.923], [0.0, 0.0, -1.923], [-11.539, 0.0, -1.923], [-7.693, 4.08, 0.0], [-3.846, 4.08, 0.0], [0.0, 4.08, 0.0], [-11.539, 4.08, 0.0], [-5.77, 2.72, 0.0], [-1.923, 2.72, 0.0], [-13.462, 2.72, 0.0], [-9.616, 2.72, 0.0], [-5.77, 1.36, 1.923], [-1.923, 1.36, 1.923], [-13.462, 1.36, 1.923], [-9.616, 1.36, 1.923], [-3.846, 0.0, 1.923], [0.0, 0.0, 1.923], [-11.539, 0.0, 1.923], [-7.693, 0.0, 1.923], [-3.846, 4.08, 3.846], [0.0, 4.08, 3.846], [-11.539, 4.08, 3.846], [-7.693, 4.08, 3.846], [-1.923, 2.72, 3.846], [-13.462, 2.72, 3.846], [-9.616, 2.72, 3.846], [-5.77, 2.72, 3.846], [-1.926, 1.356, 5.756], [-13.459, 1.342, 5.765], [-9.618, 1.357, 5.811], [-5.778, 1.342, 5.767], [-0.0, 0.008, 5.747], [-11.532, -0.023, 5.789], [-7.704, -0.024, 5.791], [-3.852, 0.008, 5.748], [-1.927, 2.754, 7.642], [-15.388, 4.082, 7.651], [-3.852, 4.082, 7.652], [-7.679, 4.025, 7.708], [-11.562, 4.023, 7.702], [-5.753, 2.697, 7.689], [-13.487, 2.696, 7.685], [-9.62, 2.669, 7.797], [-3.811, 0.042, 9.534], [-0.046, 0.042, 9.532], [-1.928, 1.445, 9.576], [-7.64, 5.378, 9.626], [-5.733, 1.386, 9.649], [-11.606, 5.375, 9.617], [-13.51, 1.386, 9.644], [-9.626, 1.26, 9.737], [-3.666, 4.398, 11.587], [-0.184, 4.4, 11.584], [-1.925, 2.635, 11.617], [-5.394, 2.622, 11.65], [-13.84, 2.627, 11.643], [-7.476, 4.263, 11.695], [-11.767, 4.26, 11.684], [-8.382, 2.05, 11.801], [-10.822, 2.055, 11.794], [-1.922, 0.313, 13.627], [-5.014, 0.33, 13.698], [-14.212, 0.327, 13.689], [-3.511, 3.004, 13.701], [-0.331, 3.002, 13.695], [-8.073, 0.342, 13.823], [-11.143, 0.34, 13.814], [-9.606, 3.089, 13.803], [-6.614, 3.047, 13.823], [-12.606, 3.042, 13.814], [-3.471, 1.195, 14.725], [-0.37, 1.193, 14.719], [-1.921, 3.95, 14.712], [-5.021, 3.964, 14.78], [-14.202, 3.962, 14.77], [-6.543, 1.222, 14.819], [-12.678, 1.218, 14.808], [-9.609, 1.256, 14.87], [-8.084, 3.968, 14.903], [-11.134, 3.967, 14.894], [-1.922, 2.119, 16.105], [-3.456, 4.84, 16.102], [-0.387, 4.839, 16.093], [-5.001, 2.123, 16.156], [-14.224, 2.121, 16.143], [-6.532, 4.852, 16.188], [-12.688, 4.85, 16.173], [-9.608, 4.862, 16.21], [-8.08, 2.14, 16.215], [-11.136, 2.137, 16.207], [-11.152, 0.32, 17.358], [-9.608, 3.039, 17.369], [-14.237, 0.314, 17.299], [-12.698, 3.033, 17.33], [-1.924, 0.312, 17.273], [-0.39, 3.027, 17.273], [-4.99, 0.317, 17.315], [-3.455, 3.029, 17.285], [-8.065, 0.32, 17.371], [-6.524, 3.037, 17.347], [-14.236, 3.935, 18.564], [-12.692, 1.217, 18.589], [-1.926, 3.934, 18.546], [-0.39, 1.211, 18.547], [-4.992, 3.937, 18.589], [-3.457, 1.212, 18.562], [-8.066, 3.943, 18.63], [-6.529, 1.221, 18.615], [-11.148, 3.942, 18.615], [-9.604, 1.221, 18.63], [-12.688, 4.84, 19.802], [-11.146, 2.122, 19.825], [-0.39, 4.839, 19.769], [-14.234, 2.122, 19.781], [-3.464, 4.842, 19.79], [-1.928, 2.122, 19.774], [-6.529, 4.842, 19.839], [-4.998, 2.124, 19.815], [-9.605, 4.843, 19.843], [-8.064, 2.125, 19.845], [-0.388, 3.024, 20.975], [-14.23, 0.304, 20.996], [-3.466, 3.027, 21.012], [-1.927, 0.306, 20.991], [-6.537, 3.033, 21.064], [-5.002, 0.31, 21.04], [-9.601, 3.029, 21.064], [-8.068, 0.308, 21.078], [-12.687, 3.024, 21.012], [-11.144, 0.305, 21.04], [-14.225, 3.926, 22.244], [-12.685, 1.208, 22.271], [-1.932, 3.934, 22.252], [-0.387, 1.214, 22.24], [-5.005, 3.93, 22.323], [-3.473, 1.218, 22.281], [-8.067, 3.93, 22.347], [-6.538, 1.216, 22.347], [-11.142, 3.925, 22.304], [-9.6, 1.212, 22.334]]}}], "notes_on_the_results": {"notes": ["the search could add or remove atoms at the chemical potentials given, as if from a reservoir, and the interface energy includes what that gained; had the two crystals been their only source, with pure elements left over, the same cells would give 1.69 J/m², or less if those elements reacted in turn"]}, "run_times": ["structure search with the learned potential PET-MAD, 6 runs (103 to 229 atoms): 273 to 1,342 s each on 16 vCPUs (AMD EPYC, Intel Xeon).", "r²SCAN relaxation in our DFT code (217 atoms): 1,709 s on 16 vCPUs (Intel Xeon).", "r²SCAN single point in our DFT code (217 atoms): 1,000 s on 16 vCPUs (AMD EPYC)."]}